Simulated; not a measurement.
{"formula": "Al3Np(BO3)4", "space_group": "C2", "property": "effective masses", "method": {"name": "r²SCAN without spin–orbit coupling or phonons, as the bare bands' conductivity masses, averaged over each edge's carriers at 300 K", "program": "The DFT code and BoltzTraP2 26.3.1"}, "notes": ["A carrier's mass is the harmonic mean over directions.", "The distance to the next band is the least at one k-point, among the states within 0.1 eV of the edge.", "A density-of-states mass is that of one band with both spins which would hold as many carriers.", "The moments are held in their order, which a real crystal may have lost at 300 K. Another order, even of nearly the same energy, can halve or double a heavy mass.", "Values are capped at 50 mₑ. A heavier mass is only rough, and the interpolation's noise can make it far too light.", "In reality an actinide's 5f bands are much changed by spin–orbit coupling and by correlation, which are left out, so the figures for any edge that is made of them are only a rough guide.", "Coordinates of k are in the reciprocal axes of the conventional cell.", "The remaining notes are on the crystal's structure and ground state.", "A partly filled 5f shell has several states in r²SCAN, and a calculation can end in one that is up to 0.1 eV per atom above the lowest, with another gap and another ranking of the magnetic orders. An order of the 5f electrons can distort a crystal far more here than it really does: in our tests it strained a cubic one by 3.5%.", "The ground state's moments on neptunium are the spins alone, without the orbital moments that spin–orbit coupling brings. The real moments on neptunium, and their order, may be quite different, or they may vanish.", "r²SCAN puts the filled 5f levels of neptunium too high and the empty ones too low, so the real gap may be much wider than r²SCAN's, as it was by 1.5 to 2 eV in our tests of three dioxides.", "With spin–orbit coupling a gap in r²SCAN is usually too narrow, so it needn't be nearer the real one than the gap without.", "r²SCAN can choose the wrong magnetic order, or give one to a crystal that really has none."], "caution": "Some of these results are doubtful; see the notes after them.", "structure": {"cell": {"a": 7.197, "b": 9.427, "c": 5.917, "beta": 112.94}, "sites": [["Al", "2a", 0, 0, 0], ["Al", "4c", 0.2241, 0.3318, 0.5622], ["Np", "2a", 0, 0.54, 0], ["B", "2b", 0, 0.056, 0.5], ["B", "2b", 0, 0.6141, 0.5], ["B", "4c", 0.2242, 0.2729, 0.0621], ["O", "2b", 0, 0.2034, 0.5], ["O", "2b", 0, 0.466, 0.5], ["O", "4c", 0.074, 0.9814, 0.35], ["O", "4c", 0.0948, 0.6825, 0.3717], ["O", "4c", 0.1802, 0.344, 0.2353], ["O", "4c", 0.1973, 0.1313, 0.0233], ["O", "4c", 0.2103, 0.8542, 0.0889]], "relaxed_in": "r²SCAN", "starting_structure": "a calculated one from the Alexandria database"}, "values": {"electron_mass_mₑ": 28, "electron_masses_by_direction_mₑ": {"at 5° from c": 12, "at 5° from the normal to the bc plane": 45, "along b": "over 50"}, "electron_density_of_states_mass_mₑ": 14, "effective_density_of_conduction_states_at_300_K_per_cm3": 1.4e+21, "conduction_bottom_at": "zone-boundary point k = (0.5, 0.5, −0.5)", "distance_to_the_next_conduction_band_of_its_spin_eV": 0.04, "distance_to_the_conduction_bottom_of_the_other_spin_eV": 0.73, "hole_mass_mₑ": 34, "hole_masses_by_direction_mₑ": {"along c": 12, "along b": "over 50", "normal to the bc plane": "over 50"}, "hole_density_of_states_mass_mₑ": 17, "effective_density_of_valence_states_at_300_K_per_cm3": 1.8e+21, "valence_top_at": "zone-boundary point k = (0, 0, 0.5)", "distance_to_the_next_valence_band_of_its_spin_eV": 0.04, "distance_to_the_valence_top_of_the_other_spin_eV": "over 3"}, "ground_state": {"method": "r²SCAN", "program": "dft", "energy_above_hull_meV_per_atom": 0, "magnetic_order": "ferromagnetic", "kind_of_order_is_decided_in_this_method": false}, "notes_on_the_results": {"notes": ["Electrons, whose edge lies at the zone-boundary point k = (0.5, 0.5, −0.5): 12.4 mₑ at 5° from c, 44.6 at 5° from the normal to the bc plane and 380 along b, with a harmonic mean of 28.4. Their density-of-states mass, that of one band with both spins which would hold as many carriers as all their valleys do, is 14.3 mₑ. At the edge's own wavevector, the next band of its spin lies 0.16 eV higher. Among the states within 0.1 eV of the edge, that vertical distance falls to about 0.04 eV. The other spin's edge lies about 0.73 eV higher.", "The valence band comes within 0.02 eV of its top at the zone-boundary point k = (0.5, 0.5, −0.5) too.", "Holes, whose edge lies at the zone-boundary point k = (0, 0, 0.5): 12.5 mₑ along c, 180 along b and 260 normal to the bc plane, with a harmonic mean of 33.5. Their band comes within 0.02 eV of that edge at the zone-boundary point k = (0.5, 0.5, −0.5), where the gap counts as direct. Their density-of-states mass, that of one band with both spins which would hold as many carriers as all their valleys do, is 17.0 mₑ. At the edge's own wavevector, the next band of its spin lies 0.09 eV lower. Among the states within 0.1 eV of the edge, that vertical distance falls to about 0.04 eV. The other spin's edge lies about 3.05 eV lower.", "The gap of these bands, 1.92 eV, is well under HSE06's, 3.88, so their edges may be other states than the real ones, or have other shapes.", "The remaining notes are on the crystal's structure and ground state.", "The crystal's relaxation began in space group R32 with 20 atoms in the primitive cell, and didn't keep that symmetry.", "The magnetic order is undecided, since the lowest states are too close to rank with confidence.", "The gap depends on the order: in r²SCAN and on the same k-points, another state, with opposed spins and no net moment, has a gap that is 0.06 eV wider."], "on_the_method": {"known_error": "We have no test on magnets or on bands as narrow as its electrons' and holes', whose masses depend strongly on the functional, and whose real carriers often hop as small polarons."}}, "run_times": {"this_property": ["r²SCAN single point with band energies, 5 runs (20 atoms, 245 k-points, spin-polarised): from 58 s (bands at 50 k-points) to 2.5 min (bands at 320 k-points) on 16 vCPUs (Intel Xeon), summing to 7.8 min.", "BoltzTraP2, band interpolation and Boltzmann transport (20 atoms, 7 bands, 98 irreducible k-points): 5 s on 4 vCPUs (AMD EPYC).", "Together these used 2.1 vCPU-hours."]}}